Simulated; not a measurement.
{"formula": "Rb2AuPuO6", "space_group": "I4/mmm", "property": "relaxed structure and formation energy", "method": {"name": "r²SCAN+U (U = 1 eV on Pu)", "program": "dft", "known_error": "On 18 oxides and halides of Np and Pu in our tests, each left out of the fit of its elements' energies, it missed measured formation enthalpies by 0.04 eV per atom on average, but, partly against estimated enthalpies, it put some halides 0.05 to 0.27 too low."}, "notes": ["A learned potential took the relaxation's first steps, and DFT finished it. No distortion of lower symmetry was looked for, except any that an order of spins or orbitals brings, so the crystal may be unstable against one.", "The values with spin–orbit coupling rest on a further run, with no atom moved and the spins started along c. All the others leave it out.", "The hull is built from a list of measured and predicted phases of these elements, in the same method. Most of those were relaxed by a learned potential and then loosely by DFT, which in a few left the potential's cell as it was.", "The energies of the metals with a U, and of O₂, F₂ and Cl₂, each have a shift that is fitted to measured formation enthalpies.", "The density takes Pu's mass number as 244.", "A label such as O1 counts that element's sites, in the structure's order.", "The formation energy is relative to bcc Rb, fcc Au, Pu's fitted energy and O₂'s fitted energy.", "Our list of phases has no other structure of this formula, so none was compared.", "The moments on plutonium are the spins alone, without the orbital moment, which opposes the spin and is usually as large or larger. The real moments on plutonium, and their order, may be quite different, or they may vanish.", "Plutonium has no stable isotope, so this crystal is radioactive.", "Its gap is called direct or indirect in the zone of the magnetic cell, which is twice as large as the crystal's primitive cell and folds its bands.", "The formation energy isn't corrected for spin–orbit coupling.", "In our tests on NpO₂ and PuO₂, the gap in r²SCAN+U was 0.9 to 1.4 eV too narrow (against the measured gaps in McCleskey et al., J. Appl. Phys. 113, 013515, 2013).", "With spin–orbit coupling a gap in r²SCAN+U is usually too narrow, so it needn't be nearer the real one than the gap without.", "r²SCAN+U can choose the wrong magnetic order, or give one to a crystal that really has none."], "caution": "Some of these results are doubtful; see the notes after them.", "structure": {"cell": {"a": 5.756, "c": 9.857}, "sites": [["Rb", "4d", 0, 0.5, 0.25], ["Au", "2a", 0, 0, 0], ["Pu", "2b", 0, 0, 0.5], ["O", "4e", 0, 0, 0.315], ["O", "8h", 0.2427, 0.2427, 0]], "relaxed_in": "r²SCAN+U (U = 1 eV on Pu)", "before_relaxation": {"source": "a calculated one from the Alexandria database", "space_group": "I4/mmm", "cell": {"a": 5.802, "c": 10.298}, "sites": [["Rb", "4d", 0, 0.5, 0.25], ["Au", "2a", 0, 0, 0], ["Pu", "2b", 0, 0, 0.5], ["O", "4e", 0, 0, 0.3183], ["O", "8h", 0.2445, 0.2445, 0]]}}, "values": {"formation_energy_eV_per_atom": -1.766, "energy_above_hull_meV_per_atom": 36, "band_gap_eV": 0.86, "gap_is_direct": false, "least_direct_gap_eV": 0.95, "density_g_per_cm3": 7.2, "volume_Å3_per_atom": 16.33, "magnetic_order": "antiferromagnetic", "kind_of_order_is_decided_in_this_method": true, "net_moment_μB_per_formula_unit": 0.0, "band_gap_with_spin_orbit_eV": 0.66, "dimensions_of_bonding": 3, "is_polar": false, "nearest_neighbours_Å": {"Pu–O": 1.82, "Au–O": 1.98, "Rb–O": 2.95}, "neighbours": {"Rb": "12 O (4 at 2.95 and 8 at 3.20 Å) [distorted RbO₁₂ cuboctahedron]", "Au": "4 O at 1.98 Å [AuO₄ square]", "Pu": "6 O (2 at 1.82 and 4 at 2.09 Å, the nearest two 180° apart) [PuO₆ octahedron, uneven bonds]", "O1": "1 Pu at 1.82 Å and 4 Rb at 2.95 Å", "O2": "1 Au at 1.98 Å, 1 Pu at 2.09 Å and 4 Rb at 3.20 Å"}, "shortest_distances_of_other_pairs_Å": {"Rb–Au": 3.79, "Rb–Pu": 3.79}, "lowest_mixture_of_other_formulas": [{"formula": "Rb2Pu2O7", "space_group": "P-1", "share_of_atoms": 0.55, "formation_energy_eV_per_atom": -2.572, "structure_is_by_analogy": true}, {"formula": "RbAuO2", "space_group": "Cmce", "share_of_atoms": 0.4, "formation_energy_eV_per_atom": -0.967, "structure_is_from": "our own calculations"}, {"formula": "O2", "share_of_atoms": 0.05}], "energy_above_that_mixture_meV_per_atom": 36}, "notes_on_the_results": {"notes": ["Through its 4 O, Au shares corners with 4 Pu. Through its 6 O, Pu shares corners with 4 Au. That count leaves out Rb.", "The RbAuO₂ in the mixture lies 4 meV per atom below a measured form, which is in space group Cmcm (COD 1510261).", "Occupations of the f shells' natural orbitals, out of 1 for each spin, with U = 1 eV on Pu: Pu, majority 0.99, 0.64, 0.35, 0.34, 0.29, 0.28 × 2 and minority 0.56, 0.26 × 3, 0.23 × 2, 0.00. These 5f orbitals are found without spin–orbit coupling, which would mix them, so the real states are combinations of them.", "The electrons with a U may settle in several states, and this is the lowest that a search found in this cell.", "Spin–orbit coupling changes the gap by at most a third, and on average narrows the direct gaps by under a third of the least one, so the bands are taken not to be inverted by it."]}, "run_times": {"relaxation_and_ground_state": ["The learned potential PET-OMat, first guess at the structure, which DFT may not use (10 atoms): 10 s on 4 vCPUs (AMD EPYC).", "r²SCAN+U single point, 11 runs: from 17 s (10 atoms, 5×5×5 k-mesh, light settings) to 90 s (20 atoms, 64 k-points, spin-polarised, light settings) on 4 vCPUs (Intel Xeon), summing to 7.8 min.", "r²SCAN+U single point, 3 runs (spin-polarised): from 9 s (10 atoms, 75 k-points) to 1.7 min (20 atoms, 128 k-points) on 16 vCPUs, summing to 2.7 min.", "r²SCAN+U search for the lowest filling of the orbitals, 2 runs (spin-polarised, light settings): 45 s (20 atoms, 15 k-points) and 80 s (10 atoms, 16 k-points) on 4 vCPUs (Intel Xeon).", "r²SCAN+U relaxation (10 atoms, 5×5×5 k-mesh, spin-polarised, 7 steps): 1.8 min on 16 vCPUs (Intel Xeon).", "r²SCAN+U single point with band energies, 4 runs (20 atoms, spin-polarised): from 13 s (50 k-points, bands at 10 k-points) to 1.8 min (128 k-points, bands at 85 k-points) on 16 vCPUs, summing to 5.1 min.", "r²SCAN+U+SOC single point with band energies, 2 runs (20 atoms, 50 k-points): 4.7 min (bands at 10 k-points) and 29 min (with a search for the band edges over many further k-points) on 16 vCPUs (Intel Xeon).", "Together these used 12 vCPU-hours."]}}